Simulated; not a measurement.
{"formula": "Y5Zr3Ni16As12", "space_group": "P-62m", "property": "relaxed structure and formation energy", "method": {"name": "r²SCAN", "program": "dft", "known_error": "On compounds other than oxides and halides in our tests, it missed measured formation enthalpies by 0.06 eV per atom and volumes by 1.6% on average. Its competing phases and elements may have used any of our builds. Put on one zero, their energies agreed within 0.13 meV per atom in nine of ten, but about one magnetic run in fifty ended in another state."}, "notes": ["A learned potential took the relaxation's first steps, and DFT finished it. No distortion of lower symmetry was looked for, except any that an order of spins or orbitals brings, so the crystal may be unstable against one.", "The hull is built from a list of measured and predicted phases of these elements, in the same method. Most of those were relaxed by a learned potential and then loosely by DFT, which in a few left the potential's cell as it was.", "In our tests the cohesive energies of 22 transition metals missed by 0.4 eV per atom on average, and a compound carries its elements' errors in proportion.", "The states at the Fermi level are averaged over about 0.1 eV.", "A label such as Y1 counts that element's sites, in the structure's order.", "Our list of phases has no other structure of this formula, so none was compared."], "values": {"formation_energy_eV_per_atom": -0.893, "energy_above_hull_meV_per_atom": 0, "cohesive_energy_eV_per_atom": 4.96, "band_gap_eV": 0.0, "states_at_fermi_level_per_eV_per_atom": 0.5, "unenhanced_sommerfeld_coefficient_mJ_per_K2_per_mol_of_atoms": 1.17, "density_g_per_cm3": 7.79, "volume_Å3_per_atom": 15.14, "magnetic_order": "none", "dimensions_of_bonding": 3, "is_polar": false, "nearest_neighbours_Å": {"Ni–As": 2.26, "Zr–As": 2.65, "Y–As": 2.94}, "neighbours": {"Y1": "6 As at 2.97 Å and 9 Ni (3 at 3.18 and 6 at 3.19 Å) [YAs₆ trigonal prism]", "Y2": "6 As (2 at 2.94 and 4 at 3.03 Å) and 10 Ni at 3.06 to 3.31 Å [YAs₆ trigonal prism; 2 more As at 3.78 Å]", "Zr": "5 As (1 at 2.65 and 4 at 2.78 Å) and 8 Ni (2 at 2.77, 2 at 2.80 and 4 at 2.97 Å) [1 more As at 3.23 Å]", "Ni1": "3 As at 2.26 Å and 6 Y at 3.06 Å [NiAs₃ trigonal plane]", "Ni2": "4 As (2 at 2.31 and 2 at 2.40 Å), 2 Zr at 2.80 Å, 4 Ni at 2.82 Å and 2 Y at 3.08 Å [NiAs₄ tetrahedron, angles 105 to 116°]", "Ni3": "4 As (1 at 2.33, 2 at 2.38 and 1 at 2.44 Å), 1 Zr at 2.77 Å, 4 Ni (2 at 2.79 and 2 at 2.82 Å) and 3 Y (2 at 3.12 and 1 at 3.18 Å) [NiAs₄ tetrahedron]", "Ni4": "4 As (1 at 2.38, 1 at 2.41 and 2 at 2.51 Å), 3 Ni (1 at 2.64 and 2 at 2.79 Å), 2 Zr at 2.97 Å and 3 Y (2 at 3.19 and 1 at 3.31 Å) [NiAs₄ tetrahedron, angles 102 to 117°]", "As1": "6 Ni (2 at 2.33 and 4 at 2.51 Å), 1 Zr at 2.65 Å and 2 Y at 2.94 Å", "As2": "5 Ni (1 at 2.26, 2 at 2.31 and 2 at 2.44 Å) and 4 Y at 3.03 Å", "As3": "5 Ni (3 at 2.38, 1 at 2.40 and 1 at 2.41 Å), 2 Zr at 2.78 Å and 2 Y at 2.97 Å"}, "shortest_distances_of_other_pairs_Å": {"Y–Zr": 3.76, "Y–Y": 3.91, "Zr–Zr": 3.91}, "lowest_mixture_of_other_formulas": [{"formula": "Y6Ni20As13", "space_group": "P-6", "share_of_atoms": 0.464, "formation_energy_eV_per_atom": -0.731, "structure_is_by_analogy": true}, {"formula": "Zr3Ni7As4", "space_group": "C2/m", "share_of_atoms": 0.389, "formation_energy_eV_per_atom": -0.725, "structure_is_by_analogy": true}, {"formula": "YAs", "space_group": "Fm-3m", "share_of_atoms": 0.135, "formation_energy_eV_per_atom": -1.816, "structure_is_from": "the Materials Project"}, {"formula": "Ni", "share_of_atoms": 0.012}], "energy_above_that_mixture_meV_per_atom": -26}, "structure": {"cell": {"a": 12.68, "c": 3.914}, "sites": [["Y", "2c", "1/3", "2/3", 0], ["Y", "3g", 0.1857, 0, 0.5], ["Zr", "3f", 0.5671, 0, 0], ["Ni", "1a", 0, 0, 0], ["Ni", "3g", 0.7247, 0, 0.5], ["Ni", "6j", 0.1847, 0.8079, 0], ["Ni", "6k", 0.1204, 0.4855, 0.5], ["As", "3f", 0.3582, 0, 0], ["As", "3f", 0.8219, 0, 0], ["As", "6k", 0.1734, 0.6962, 0.5]], "relaxed_in": "r²SCAN", "before_relaxation": {"source": "a calculated one from the Materials Project", "space_group": "P-62m", "cell": {"a": 12.837, "c": 3.939}, "sites": [["Y", "2c", "1/3", "2/3", 0], ["Y", "3g", 0.1822, 0, 0.5], ["Zr", "3f", 0.5623, 0, 0], ["Ni", "1a", 0, 0, 0], ["Ni", "3g", 0.723, 0, 0.5], ["Ni", "6j", 0.1821, 0.8074, 0], ["Ni", "6k", 0.121, 0.4815, 0.5], ["As", "3f", 0.3549, 0, 0], ["As", "3f", 0.8218, 0, 0], ["As", "6k", 0.1719, 0.6925, 0.5]]}}, "notes_on_the_results": {"notes": ["Through its 6 As, Y1 shares faces with 2 Y, edges with 3 Zr and 9 Ni, and corners with 6 Zr and 12 Ni. Through its 6 As, Y2 shares faces with 2 Y, edges with 2 Y and 10 Ni, and corners with 4 Y (Y–As–Y 138°), 2 Zr and 12 Ni. Through its 5 As, Zr shares edges with 2 Y, 2 Zr and 8 Ni, and corners with 6 Y and 10 Ni. Through its 3 to 4 As, each Ni shares edges with 2 to 6 Y, 0 to 2 Zr and 0 to 4 Ni, and corners with 0 to 8 Y, 0 to 3 Zr and 8 to 12 Ni (Ni–As–Ni 102 to 140°).", "The formation energy is relative to hcp Y (ferromagnetic in r²SCAN, unlike the real metal; the moments lower that metal by about 40 meV per Y atom), ω-Zr (lower in r²SCAN than its usual form), ferromagnetic fcc Ni and black As (not its usual form).", "The relaxed crystal is itself among the listed phases, one from the Materials Project, and the Materials Project or the COD lists a sample in its space group.", "No lower state came from starting with parallel or opposed spins."]}, "run_times": {"relaxation_and_ground_state": ["The learned potential PET-OMat, first guess at the structure, which DFT may not use (36 atoms): 14 s on 4 vCPUs (Intel Xeon).", "r²SCAN single point, 2 runs (36 atoms): 55 s (81 k-points, light settings) and 85 s (24 k-points, spin-polarised) on 4 vCPUs (AMD EPYC).", "r²SCAN single point, 11 runs: from 17 s (36 atoms, 90 k-points, light settings) to 2.0 min (72 atoms, 45 k-points, spin-polarised, light settings) on 16 vCPUs (AMD EPYC), summing to 9.5 min.", "r²SCAN relaxation (36 atoms, 90 k-points, 5 steps): 58 s on 16 vCPUs (AMD EPYC).", "r²SCAN single point with band energies (36 atoms, 90 k-points, bands at 76 k-points): 75 s on 16 vCPUs (AMD EPYC).", "Together these used 3.3 vCPU-hours."]}}